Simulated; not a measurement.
{"formula": "CuAlO2", "space_group": "R-3m", "property": "relaxed structure and ground state", "method": {"name": "PBE0", "program": "dft", "in_general": "The crystal is relaxed with density functional theory in a plane-wave PAW code, using PBE0, a hybrid functional with a quarter of exact exchange, with spin. DFT starts from a learned potential's guess (PET-MAD or PET-OMat) where that lies near the starting structure, and from the starting structure too where the guess goes far. A few collinear magnetic orders are tried wherever a moment survives, and the relaxation keeps the starting symmetry unless such an order lowers it. All this is at 0 K, for perfectly ordered crystals, without zero-point energy, spin–orbit coupling, a Hubbard U or long-range dispersion forces. Here r²SCAN relaxes each crystal first and searches its magnetic orders. PBE0 then relaxes it again on a coarser k-mesh, and its energy is corrected to the usual mesh by the change that r²SCAN shows between the two. In HSE06, where we tested it, that leaves an error of about 2 meV per atom in an insulator, and up to 20 in a metal. Where both functionals give a crystal no moments and a gap of over 0.15 eV, and r²SCAN shows that the coarser mesh displaces its structure, that is corrected in the same way."}, "structure": {"cell": {"a": 2.855, "c": 16.928}, "sites": [["Cu", "3a", 0, 0, 0], ["Al", "3b", 0, 0, 0.5], ["O", "6c", 0, 0, 0.1099]], "relaxed_in": "PBE0", "starting_structure": "a calculated one from the Materials Project", "before_relaxation": {"space_group": "R-3m", "cell": {"a": 2.842, "c": 16.943}, "sites": [["Cu", "3a", 0, 0, 0], ["Al", "3b", 0, 0, 0.5], ["O", "6c", 0, 0, 0.1099]]}}, "values": {"volume_Å3_per_atom": 9.96, "density_g_per_cm3": 5.11, "formation_energy_eV_per_atom": -2.208, "band_gap_eV": 4.24, "least_direct_gap_eV": 4.7, "magnetic_order": "none"}, "notes_on_the_results": {"notes": ["Relaxed CuAlO₂: space group R-3m, 4 atoms in the primitive cell, 9.96 Å³ per atom, 5.11 g/cm³", "Neighbours: Cu has 2 O at 1.86 Å (180° apart) and 6 Cu at 2.85 Å. Al has 6 O at 1.91 Å [AlO₆ octahedron, angles 83 to 97°]. O has 1 Cu at 1.86 Å and 3 Al at 1.91 Å. The shortest Al–Al distance is 2.85 Å and Cu–Al 3.27 Å.", "Formation energy: −2.208 eV per atom, from fcc Cu (space group Fm-3m), fcc Al (space group Fm-3m) and O₂ molecules.", "Magnetism: no moments.", "r²SCAN had relaxed the crystal to 9.90 Å³ per atom.", "Band gap (PBE0): 4.24 eV, indirect, from a point near k = (0.25, 0.37, 1) to Γ. The least direct gap is 4.70 eV, at a point near k = (0.46, 0, 1.02). On this structure r²SCAN's gap is 2.24 eV, from a point near k = (0.2, 0.4, 1) to Γ, and its least direct gap is 2.87 eV. Here k is in the reciprocal axes of the conventional cell."]}, "run_times": {"this_calculation": ["r²SCAN single point, 4 runs (4 atoms): from 3 s (196 k-points) to 7 s (256 k-points, spin-polarised) on 4 vCPUs, summing to 20 s.", "r²SCAN relaxation (4 atoms, 256 k-points, 6 steps): 5 s on 4 vCPUs (Intel Xeon).", "PBE0 relaxation (4 atoms, 196 k-points, 6 steps): 36 s on 16 vCPUs (AMD EPYC).", "r²SCAN single point with band energies, 2 runs (4 atoms, 256 k-points): 4 s (bands at 157 k-points) and 4 s (bands at 50 k-points) on 4 vCPUs (AMD EPYC).", "PBE0 single point with band energies (4 atoms, 256 k-points, bands at 5 k-points): 6 s on 16 vCPUs (AMD EPYC).", "Together these used 13 vCPU-minutes."]}}